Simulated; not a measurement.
{"formula": "Cu2CoO3", "space_group": "Pmmn", "property": "electronic permittivity and Born charges", "method": {"name": "HSE06 perturbation theory, with the ions held, on the structure from r²SCAN+U (U = 2.3 eV on Co), in its magnetic order and averaged over that order's domains", "program": "dft", "known_error": "In our tests of HSE06 on 15 magnetic insulators, beside four in which it gave no value or didn't finish, the electronic permittivity was typically 6% from the measured one, and no crystal's mean error was much over 10%, except in two compounds of Eu, whose values were 20 and 51% too high."}, "notes": ["The indices and the reflectance, at normal incidence, hold well below the gap and above the vibrations, and the polarisability is by Clausius and Mossotti's relation. A single permittivity is a mean over directions, and the single index and the reflectance follow from the mean electronic permittivity. The principal indices are listed lowest first, and the birefringence is their spread.", "Tensors have x along a and y in the plane of a and b, and a Born tensor is that of the atom at its site's listed position, with a row for each direction of the field. An element's sites are numbered in the structure's order.", "The structure's stability wasn't tested in HSE06.", "The remaining notes are on the crystal's structure and ground state.", "r²SCAN binds monovalent Cu in oxides too weakly against divalent Cu and the metal, by about 0.1 eV for each Cu atom in our test against measurement. So it makes Cu₂O unstable against CuO and Cu, though the real one is stable.", "A non-collinear magnetic order, of which none was calculated, may be lower.", "r²SCAN+U can choose the wrong magnetic order, or give one to a crystal that really has none."], "caution": "Some of these results are doubtful; see the notes after them.", "structure": {"origin_choice": 2, "cell": {"a": 3.939, "b": 9.548, "c": 3.236}, "sites": [["Cu", "4e", 0.25, 0.5845, 0.1773], ["Co", "2a", 0.25, 0.25, 0.3353], ["O", "2b", 0.25, 0.75, 0.5088], ["O", "4e", 0.25, 0.0922, 0.8829]], "relaxed_in": "r²SCAN+U (U = 2.3 eV on Co)", "starting_structure": "a measured one from the Crystallography Open Database"}, "values": {"electronic_permittivity": 5.38, "refractive_index": 2.32, "principal_refractive_indices": [2.117, 2.302, 2.52], "birefringence": 0.403, "reflectance_below_the_gap": 0.158, "electronic_polarisability_Å3_per_formula_unit": 8.62, "electronic_permittivity_tensor": [[6.35, 0, 0], [0, 5.3, 0], [0, 0, 4.48]], "born_charges_e": [{"site": "Cu", "mean": 2.01, "tensor": [[2.45, 0, 0], [0, 2.09, 0.49], [0, 0.23, 1.49]]}, {"site": "Co", "mean": 2.28, "tensor": [[2.39, 0, 0], [0, 2.06, 0], [0, 0, 2.4]]}, {"site": "O1", "mean": -2.11, "tensor": [[-2.24, 0, 0], [0, -2.18, 0], [0, 0, -1.9]]}, {"site": "O2", "mean": -2.1, "tensor": [[-2.52, 0, 0], [0, -2.03, 0.13], [0, -0.08, -1.73]]}]}, "ground_state": {"method": "r²SCAN+U", "program": "dft", "energy_above_hull_meV_per_atom": 43, "magnetic_order": "antiferromagnetic"}, "notes_on_the_results": {"notes": ["Where the gap without exact exchange is narrow or closed, as it is here, HSE06's electronic permittivity can be far off.", "The remaining notes are on the crystal's structure and ground state.", "The crystal has moments on Cu, which has no U, and in our tests on such compounds the gap in r²SCAN+U was typically a third of HSE06's."]}, "run_times": {"this_property": ["HSE06 single point (24 atoms, 48 k-points, spin-polarised): 10 min on 16 vCPUs (AMD EPYC).", "HSE06 DFPT permittivity and Born charges with their ground state (24 atoms, 48 k-points, further k-points of its own for the field's response, spin-polarised): 14 min on 32 vCPUs (AMD EPYC).", "Together these used 10 vCPU-hours."]}}